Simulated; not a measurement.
{"film": "amorphous InGaZnO₄ of low density (5.53 g/cm³)", "defect": "one added H", "method": "Plane-wave PAW DFT in VASP 6.6.1, with the potentials In_d, Ga_d_GW, Zn, O and H, at 450 eV, in a periodic amorphous cell of about 72 metal atoms, made self-consistent at the one k-point (¼, ¼, ¼). Each run begins with a rough one in PBEsol, which in a charged cell gives a BRMIX warning, as it starts from neutral atoms. Every run is a single point at a structure that r²SCAN relaxed in our DFT code, in a cell that a learned potential had quenched. A defect's structure is a minimum from a search about one site. It needn't be the lowest there, nor its charge the stable one. The cell has one defect for about 100 O, and a uniform background cancels any charge. Its O are matched to the perfect film's by the least movement, which also names any vacant site, and a distance from the defect is from the nearest of that site and its H. r²SCAN and LAK are meta-GGAs, and HSE06 is a screened hybrid. A shift is a core electron's binding energy, as XPS sees it, less its element's mean in the perfect cell. An initial-state shift has no hole, and is that of the depth of r²SCAN's 1s level, for the metals too. A shift with the hole comes from the cost in total energy of taking an electron from one atom's O 1s, In 3d, Ga 2p or Zn 2p shell and out of the cell, while the valence electrons relax, without spin, and the atoms and the other core electrons are held. That cost less the 1s level's depth is set against its mean over eight O, or two atoms of that metal, drawn at random from the perfect cell, and the difference is added to the initial-state shift. A defect's cell is aligned with the perfect one on the levels of the half of the atoms that lie furthest from the defect. The atoms described are any hydroxyl's O, the nearest metal to any H on metal and, where electrons are trapped, the nearby metal or pair of metals whose spheres gain most s electrons in r²SCAN. Beside an H, those must also match the metals that hold the electrons in our DFT code. If that leaves no O or no metal, the most changed one is added, which is that within 4 Å whose 1s level the defect moves most, up or down. In, Ga and Zn count as bonded to O within 2.65, 2.35 and 2.5 Å, and to H within 2.45, 2.2 and 2.25, and H to O within 1.3.", "film's_making": "The film is modelled by 8 cubic, periodic and stoichiometric cells of 168 atoms, with no surface and no hydrogen of their own. A learned potential cooled each from a melt, at 10 K/ps from 1,900 to 700 K, in a swollen box that it then released, which left it less dense, with wider voids. r²SCAN relaxed the cells to zero pressure, though a cube keeps a shear stress of about 1 GPa, and aged them: it put a vacancy (neutral, and +2) or a proton at each O, or a hydride beside each metal atom, relaxed, undid that and relaxed again, and kept any form that was over 0.04 eV lower with no O–O or metal–metal bond. A wider search can still find lower ones. A sputtered or ALD film isn't made so, and its structure may differ.", "known_errors": "An initial-state shift can have the wrong sign beside a defect: in our first 450 or so defects, r²SCAN's hole added 0.4 to 1.0 eV at a hydroxyl, and took 0.3 to 1.0 eV from a metal with trapped electrons, 0.2 ± 0.1 from a hydride's metal and 0.1 ± 0.2 from an O beside a vacancy. Beside a charged defect that was alone, with no free carriers, the shifts would be roughly 0.2 eV higher for each positive charge and lower for each negative one, which can be 100% of them, and that isn't added. The few drawn atoms leave the zero of the shifts with a hole unsure by about 0.04 eV, or 8% of a shift of 0.5 eV. In five defects' cells, a cutoff of 600 eV or four k-points moved r²SCAN's shifts by at most 0.01 eV, or 2% of their mean size. Between gases, such shifts were within about 5% of those of PySCF with all electrons, though each metal had only two or three gases. No larger cell was tried, and no second code has repeated a film.", "lab_check": "Against hydroxyls' measured O 1s shifts in eight crystalline hydroxides and oxyhydroxides, r²SCAN's were 14% (0.16 eV) off on average, mostly too small, which passes our bar of 25%. LAK's and HSE06's were 12% off. In amorphous InGaZnO₄, ZnGa₂O₄ and ZnAl₂O₄, seven separations of O 1s from a metal's line, less the same in that metal's own oxide, were 92% (0.23 eV) off in r²SCAN, which misses that bar, though the sources themselves scatter by 0.1 to 0.3 eV. The shifts of metal–metal bonds in GaSe and InSe had the right sign and were 33% too small, but are too few for a test. No shift at a vacancy or a hydride was checked.", "series": "XPS shifts: added H atoms in amorphous InGaZnO₄ of low density (5.53 g/cm³)", "cell": {"name": "cell 1, site 111", "atoms_with_no_defect": "In24 Ga24 Zn24 O96", "side_Å": 13.11, "film's_density_g/cm³": 5.53}, "charge": "−1", "hydrogen_is": "H on metal", "atoms_within_4_Å_of_the_defect_or_described_below,_by_their_numbers_in_this_cell,_xyz_in_Å": "H 168: 0.00 0.00 0.00; Ga 39: 0.50 -1.55 0.37; Ga 24: -1.16 1.57 0.23; O 164: -2.18 0.62 -1.00; O 140: 2.32 -1.12 0.06; O 97: 0.12 -1.39 2.21; O 130: -0.89 1.38 2.05; O 102: -0.60 -2.40 -0.97; O 94: -0.14 2.71 -0.84; Zn 62: -2.25 -1.32 -1.17; Ga 46: 0.38 0.33 2.84; O 111: 2.40 0.97 -2.15; O 133: 2.09 0.91 2.47; Ga 41: 3.12 -0.17 1.42; Ga 35: 3.02 -0.66 -1.59; O 167: 1.07 -3.41 0.80; Zn 61: 0.52 -2.90 -2.45; O 93: -3.33 -1.93 0.44; O 120: -2.81 2.59 0.64", "about_this_form": ["This form came from a search for H on metal, which usually isn't the lowest at this charge: in r²SCAN a hydroxyl beside a metal–metal bond is often lower.", "The film doesn't go back once this defect is undone, so its changes include a lasting rearrangement."], "atoms": [{"line": "O 1s of atom 97", "is": "the most changed O within 4 Å", "neighbours_(and_how_many_O_each_metal_has)": "Ga at 1.85 Å (4 O), Ga at 1.88 Å (4 O), Zn at 2.05 Å (5 O)", "from_the_defect_Å": 2.61, "in_the_perfect_film": "Ga at 1.83 Å (4 O), Ga at 1.88 Å (4 O), Zn at 2.01 Å (4 O)", "moved_from_there_Å": 0.38, "initial-state_shift_in_r²SCAN_eV": -0.3, "of_which_the_change_from_the_perfect_film_eV": -0.73, "shift_with_the_hole_eV": {"r²SCAN": -0.09, "LAK": -0.07, "HSE06": -0.11}}, {"line": "Ga 2p of atom 39", "is": "the nearest metal to an H on metal", "neighbours": "O at 1.88, 1.90, 1.93 and 1.99 Å; H at 1.67 Å; nearest metal Zn at 2.93 Å", "from_the_defect_Å": 1.67, "in_the_perfect_film": "O at 1.82, 1.83, 1.84 and 1.87 Å; nearest metal Zn at 2.92 Å", "moved_from_there_Å": 0.64, "initial-state_shift_in_r²SCAN_eV": -0.01, "of_which_the_change_from_the_perfect_film_eV": -0.3, "shift_with_the_hole_eV": {"r²SCAN": -0.23, "LAK": -0.18, "HSE06": -0.24}}], "other_atoms_within_4_Å": {"columns": "the atom (and its neighbours), its distance from the defect in Å, its initial-state shift in r²SCAN, and the change in that from the perfect film, in eV", "rows": ["Ga 24 (4 O and 1 H, was 4 O) 1.97 -0.10 -0.08", "O 164 (InGaZn) 2.48 -0.51 -0.13", "O 140 (Ga3) 2.58 0.46 -0.30", "O 130 (Ga2Zn) 2.62 0.04 -0.33", "O 102 (GaZn3) 2.66 0.57 -0.60", "O 94 (Ga2Zn) 2.84 0.07 -0.11", "Zn 62 (4 O) 2.86 -0.25 -0.25", "Ga 46 (4 O) 2.89 -0.35 -0.36", "O 111 (InGa2) 3.36 -0.19 0.26", "O 133 (Ga2Zn) 3.36 0.34 -0.07", "Ga 41 (4 O) 3.43 0.16 -0.10", "Ga 35 (4 O) 3.47 -0.08 0.06", "O 167 (InGaZn2, was InGaZn) 3.66 -0.38 -0.19", "Zn 61 (4 O) 3.83 0.22 -0.06", "O 93 (InGaZn2) 3.87 0.17 -0.17", "O 120 (InGa2) 3.87 -0.35 -0.33"]}, "initial-state_shifts_in_r²SCAN_of_the_cell's_96_O": {"mean_change_from_the_perfect_film_of_the_11_within_4_Å_eV": -0.24, "greatest_eV": {"here": 0.79, "at_the_same_sites_in_the_perfect_film": 1.17}, "number_over_+0.8_eV": {"here": 0, "at_the_same_sites_in_the_perfect_film": 2}}, "rough_addition_to_the_shifts_beside_the_defect_if_it_were_alone,_with_no_background_or_free_carriers,_as_a_point_charge_in_the_film's_calculated_static_permittivity_eV": -0.23, "mean_seconds_for_one_hole_on_16_vCPUs,_with_the_last_two_starting_from_r²SCAN's_orbitals": {"the start in PBEsol": 208, "r²SCAN": 363, "LAK": 402, "HSE06": 2470}, "run_times": ["r²SCAN ground state, with core levels and field gradients, in VASP, 2 runs (168 to 169 atoms): 582 to 1,008 s each on 16 vCPUs (AMD EPYC, Intel Xeon).", "single points with a core hole in r²SCAN, then LAK, then HSE06, in VASP, 2 runs (169 atoms): 3,135 to 3,754 s each on 16 vCPUs (AMD EPYC, Intel Xeon).", "LAK ground state, with core levels and field gradients, in VASP (169 atoms): 976 s on 16 vCPUs (AMD EPYC).", "HSE06 ground state, with core levels and field gradients, in VASP (169 atoms): 2,697 s on 16 vCPUs (Intel Xeon)."]}